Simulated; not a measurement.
{"formula": "Li2PdO2", "space_group": "Immm", "property": "relaxed structure and formation energy", "method": {"name": "r²SCAN", "program": "dft", "known_error": "On oxides and halides in our tests, it missed measured formation enthalpies by 0.07 eV per atom and volumes by 1% on average. Its competing phases and elements may have used any of our builds. Put on one zero, their energies agreed within 0.13 meV per atom in nine of ten, but about one magnetic run in fifty ended in another state."}, "notes": ["The hull is built from a list of measured and predicted phases of these elements, in the same method. Most of those were relaxed by a learned potential and then loosely by DFT, which in a few left the potential's cell as it was.", "In our tests the cohesive energies of 22 transition metals missed by 0.4 eV per atom on average, and a compound carries its elements' errors in proportion.", "The formation energy is relative to bcc Li, fcc Pd (ferromagnetic in r²SCAN, unlike the real metal; the moments lower that metal by about 10 meV per Pd atom) and O₂ molecules.", "Our list of phases has no other structure of this formula, so none was compared.", "In our tests on compounds of Rh, Ir, Pd, Pt or Au with oxygen or a halogen, the gap in r²SCAN was typically 30 to 50% narrower than HSE06's, which may itself be too wide."], "values": {"formation_energy_eV_per_atom": -1.497, "energy_above_hull_meV_per_atom": 0, "cohesive_energy_eV_per_atom": 4.08, "band_gap_eV": 1.61, "gap_is_direct": false, "least_direct_gap_eV": 2.15, "density_g_per_cm3": 4.91, "volume_Å3_per_atom": 10.3, "magnetic_order": "none", "dimensions_of_bonding": 3, "is_polar": false, "nearest_neighbours_Å": {"Li–O": 1.93, "Pd–O": 2.04}, "neighbours": {"Li": "4 O (2 at 1.93 and 2 at 2.02 Å) [LiO₄, with angles of 95, 99 and 152°]", "Pd": "4 O at 2.04 Å [PdO₄ square, angles 86 to 94°]", "O": "4 Li (2 at 1.93 and 2 at 2.02 Å) and 2 Pd at 2.04 Å"}, "shortest_distances_of_other_pairs_Å": {"Li–Li": 2.56, "Li–Pd": 2.75, "Pd–Pd": 2.99}, "lowest_mixture_of_other_formulas": [{"formula": "Li2PdO3", "space_group": "C2/m", "share_of_atoms": 0.6, "formation_energy_eV_per_atom": -1.443, "structure_is_from": "the Materials Project"}, {"formula": "Li2O", "space_group": "Fm-3m", "share_of_atoms": 0.3, "formation_energy_eV_per_atom": -1.982, "structure_is_from": "the Materials Project"}, {"formula": "Pd", "share_of_atoms": 0.1}], "energy_above_that_mixture_meV_per_atom": -37}, "measured": ["Measured at an unlisted temperature: a = 2.975 Å, b = 3.740 Å and c = 9.354 Å (Dubey et al., Journal of Solid State Chemistry 6, 329, 1973; COD 1528454). The relaxed volume is 1.0% smaller. In the measured cell, the relaxed fractional coordinates put the farthest atom 0.32 Å from its measured place. One Pd atom's 2 nearest Li in the measured crystal lie at a mean of 2.48 Å, and in the relaxed one the same atoms lie at a mean of 2.75 Å. Either the calculation or the measurement may be at fault, since published coordinates are often much less sure than the cell.", "Measured: density 4.85 g/cm³ (Li2CuO2 type, single crystal, X-ray density, single-crystal X-ray diffraction).", "Measured: volume 10.41 Å³/atom (diffraction)."], "structure": {"cell": {"a": 2.991, "b": 3.743, "c": 9.203}, "sites": [["Li", "4i", 0, 0, 0.2992], ["Pd", "2a", 0, 0, 0], ["O", "4j", 0.5, 0, 0.1509]], "relaxed_in": "r²SCAN", "before_relaxation": {"source": "a measured one from the Crystallography Open Database", "space_group": "Immm", "cell": {"a": 2.975, "b": 3.74, "c": 9.354}, "sites": [["Li", "4i", 0, 0, 0.265], ["Pd", "2a", 0, 0, 0], ["O", "4j", 0.5, 0, 0.143]]}}, "notes_on_the_results": {"notes": ["DFT reaches this structure both by itself and after a learned potential has taken the relaxation's first steps. No distortion of lower symmetry was looked for, except any that an order of spins or orbitals brings, so the crystal may be unstable against one.", "Through its 4 O, Li shares edges with 4 Li and 1 Pd, and corners with 4 Li (Li–O–Li 95 to 152°) and 6 Pd. Through its 4 O, Pd shares edges with 2 Li and 2 Pd, and corners with 12 Li.", "The relaxed crystal is itself among the listed phases, one from the Materials Project, and the Materials Project or the COD lists a sample in its space group.", "No moments survive from a start with parallel spins.", "The band gap is indirect, from a point near k = (0, 0.2, 1) to a point near k = (0.29, 0.01, 1). The least direct gap lies at a point near k = (0.3, 0, 1). Here k is in the reciprocal axes of the conventional cell."]}, "run_times": {"relaxation_and_ground_state": ["r²SCAN single point, 3 runs (5 atoms): from 6 s (200 k-points, spin-polarised) to 7 s (800 k-points) on 4 vCPUs (Intel Xeon), summing to 19 s.", "r²SCAN relaxation, 2 runs (5 atoms): 7 s (200 k-points, 4 steps) and 8 s (128 k-points, 7 steps) on 4 vCPUs (Intel Xeon).", "r²SCAN single point with band energies, 3 runs (5 atoms, 200 k-points): from 5 s (bands at 23 k-points) to 8 s (bands at 221 k-points) on 4 vCPUs (Intel Xeon), summing to 20 s.", "Together these used 3.6 vCPU-minutes."]}}